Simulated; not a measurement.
{"formula": "K3Sc2UTe6", "space_group": "C2/m", "property": "orbital make-up of the electronic states", "method": {"name": "r²SCAN+rVV10, with Löwdin's projections of the states", "program": "our DFT code", "known_error": "In our tests on 61 crystals, our DFT code and VASP agreed within 0.05 eV on a centre and 1 point on a share nine times in ten, but another choice of orbitals often changes a share by 10 to 60% of itself, and typically moves a centre by 0.1 eV, or by 0.3 for an early metal's d and 0.7 for a metal's p."}, "notes": ["Our DFT code projects the states on free atoms' orbitals, made orthogonal by Löwdin's method, and our own script averages over energy, so counts and shares are approximate.", "A shell's centre is the mean energy of the middle 80% of its filled states, over all its element's atoms, and its marks are the means around their 10% and 90% points. Its count includes its share of the bonds, so a formally empty shell has one too.", "Energies are from the valence-band top, and states are counted down to −12 eV, or −17 for K 3p, Sc 3d, U 6d, Te 5s and Te 5p. A shell may have gaps between its marks, so its centre is a mean and needn't be a level. Weight in a distant band can pull a mark far out, and the centre too.", "In reality the 5f states of U are much changed by spin–orbit coupling and by correlation, which are left out, so their figures are only a rough guide.", "The shares of the highest filled and the lowest empty state are means over any states that are degenerate with them. Those within 0.3 eV can differ, since a flatter band nearby can outweigh that state.", "The rest of the states lies in shells that aren't named, such as most elements' outer s, or in no orbital, as between the atoms. Most metals' empty p shells aren't projected on, so their neighbours' counts and shares take in part of that weight.", "The d shells of Sc and U are wide enough to take in part of the neighbours' states, so their weight in the filled states can be too high.", "These states are calculated without spin–orbit coupling, which would split Te 5p.", "The remaining notes are on the crystal's structure and ground state.", "A partly filled 5f shell has several states in r²SCAN, and a calculation can end in one that is up to 0.1 eV per atom above the lowest, with another gap and another ranking of the magnetic orders.", "The ground state's moments on uranium are the spins alone, without the orbital moments that spin–orbit coupling brings. The real moments on uranium, and their order, may be quite different, or they may vanish.", "r²SCAN+rVV10 can choose the wrong magnetic order, or give one to a crystal that really has none."], "caution": "The crystal's structure or ground state is in some doubt; see the notes after the results.", "structure": {"cell": {"a": 7.598, "b": 13.161, "c": 8.477, "beta": 107.46}, "sites": [["K", "2a", 0, 0, 0], ["K", "4g", 0, 0.3391, 0], ["Sc", "4h", 0, 0.1675, 0.5], ["U", "2d", 0, 0.5, 0.5], ["Te", "4i", 0.2169, 0, 0.7045], ["Te", "8j", 0.2448, 0.3244, 0.7067]], "relaxed_in": "r²SCAN+rVV10", "starting_structure": "a calculated one from the Alexandria database"}, "values": {"filled_shells": {"K 3p": {"electrons_per_atom": 6.0, "centre_eV": -14.96, "lower_mark_eV": -15.0, "upper_mark_eV": -14.9}, "Sc 3d": {"electrons_per_atom": 1.6, "centre_eV": -2.87, "lower_mark_eV": null, "upper_mark_eV": -1.9}, "U 6d": {"electrons_per_atom": 2.0, "centre_eV": null, "lower_mark_eV": null, "upper_mark_eV": -2.2}, "U 5f": {"electrons_per_atom": 3.2, "centre_eV": -0.14, "lower_mark_eV": -1.5, "upper_mark_eV": 0.0}, "Te 5s": {"electrons_per_atom": 1.7, "centre_eV": -11.24, "lower_mark_eV": -11.7, "upper_mark_eV": -10.7}, "Te 5p": {"electrons_per_atom": 4.8, "centre_eV": -2.84, "lower_mark_eV": -4.1, "upper_mark_eV": -1.8}}, "shares_within_0.3_eV_of_the_valence_band_top_percent": {"U 5f": 93, "Sc 3d": 3, "Te 5p": 3, "the rest": 1}, "shares_within_0.3_eV_of_the_conduction_band_bottom_percent": {"Sc 3d": 64, "U 6d": 17, "Te 5p": 6, "U 5f": 2, "the rest": 11}, "shares_of_the_highest_filled_state_percent": {"U 5f": 90, "Te 5p": 5, "Sc 3d": 3, "U 6d": 1, "the rest": 1}, "shares_of_the_lowest_empty_state_percent": {"Sc 3d": 60, "U 6d": 22, "Te 5p": 5, "the rest": 13}}, "ground_state": {"method": "r²SCAN+rVV10", "program": "our DFT code", "energy_above_hull_meV_per_atom": 10, "magnetic_order": "antiferromagnetic"}, "notes_on_the_results": {"notes": ["Part of U 6d lies far down, among the s bands, which pull its lower mark down to −11.3 eV, and can pull its centre too, which comes out at −4.08 eV, so neither is given as a value.", "Part of Sc 3d lies far down, among the s bands, which pull its lower mark down to −7.0 eV, so that isn't given as a value.", "The highest energy at which K 3p holds most of the states is −14.90 eV, and the next band begins 2.80 eV above that.", "The remaining notes are on the crystal's structure and ground state.", "The ground state's band edges weren't searched for again with spin–orbit coupling, so its gap with that may be too wide.", "In r²SCAN+rVV10, a gap as narrow as this crystal's is often half the real one, or less."]}, "run_times": {"this_property": ["Our DFT code, r²SCAN+rVV10 single point with density of states (24 atoms, 48 k-points, 280-point k-mesh for the density of states, spin-polarised): 6.0 min on 16 vCPUs (Intel Xeon)."]}}